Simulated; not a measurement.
{"formula": "GeIrTe", "space_group": "P2_1/c", "property": "phonon spectrum", "method": {"name": "harmonic phonons by finite displacements in r²SCAN", "program": "The DFT code for the forces and phonopy 4.13 for the interpolation, with our own scripts for the force constants and sums", "known_error": "In our tests of r²SCAN on insulators without moments, the highest optical frequency at Γ, without any longitudinal shift, was typically 1.3% from the measured one (91 crystals) and the entropy at 298 K 1.2% (62), with nine in ten within about 6 and 4%, but one soft polar mode was 30% too low."}, "notes": ["The force constants are from frozen waves at 8 distinct wavevectors, on a superlattice that is at least 12 Å across.", "The LO–TO splitting is from Born charges and ε∞ found by perturbation theory with r²SCAN.", "The sums over the modes are given whether or not the crystal survives to each temperature, and leave out anharmonicity and thermal expansion.", "An instability between the calculated wavevectors could be missed, as could a weak one to a uniform strain.", "The Debye temperature is that of a Debye spectrum with the same mean frequency, and can lie far from the usual one, which rests on the sound waves.", "The dispersion's lines are in the reciprocal axes of the conventional cell, and run from Γ up to the wave that doubles the primitive cell. A point with * is interpolated, which is least sure for the lowest branches, and can make a real mode imaginary. At ζ = 0 the longitudinal modes have their shift for that direction.", "Wavevectors q are in the reciprocal axes of the conventional cell.", "The values leave out spin–orbit coupling."], "caution": "The crystal's structure or ground state is in some doubt; see the notes after the results.", "values": {"has_imaginary_modes": false, "highest_frequency_cm-1": 293, "optical_frequencies_at_gamma_cm-1": [87, 87, 105, 110, 111, 118, 140, 146, 148, 154, 157, 159, 161, 168, 171, 172, 173, 178, 180, 180, 186, 188, 191, 193, 199, 202, 202, 209, 213, 266, 272, 276, 293], "frequencies_at_zone_boundary_cm-1": {"q = (1/2, 0, 0)": [56, 67, 71, 71, 112, 118, 118, 120, 122, 127, 132, 134, 141, 148, 149, 150, 168, 172, 172, 180, 182, 183, 190, 191, 193, 194, 194, 197, 207, 209, 209, 232, 266, 275, 277, 293], "q = (0, 0, 1/2)": [65, 65, 71, 71, 114, 114, 116, 116, 127, 127, 131, 131, 144, 144, 148, 148, 172, 172, 179, 179, 182, 182, 188, 188, 194, 194, 198, 198, 205, 205, 219, 219, 273, 273, 284, 284], "q = (0, 1/2, 0)": [65, 65, 79, 79, 107, 107, 115, 115, 118, 118, 128, 128, 149, 149, 152, 152, 163, 163, 178, 178, 182, 182, 190, 190, 196, 196, 202, 202, 208, 208, 216, 216, 268, 268, 287, 287], "q = (1/2, 0, 1/2)": [78, 78, 89, 89, 100, 100, 114, 114, 131, 131, 136, 136, 143, 143, 152, 152, 156, 156, 173, 173, 181, 181, 190, 190, 198, 198, 200, 200, 207, 207, 213, 213, 270, 270, 286, 286], "q = (1/2, 1/2, 1/2)": [82, 82, 88, 88, 112, 112, 117, 117, 123, 123, 135, 135, 141, 141, 149, 149, 163, 163, 165, 165, 182, 182, 191, 191, 198, 198, 203, 203, 211, 211, 220, 220, 272, 272, 283, 283], "q = (1/2, 1/2, 0)": [90, 90, 99, 99, 103, 103, 107, 107, 127, 127, 132, 132, 137, 137, 141, 141, 168, 168, 174, 174, 187, 187, 190, 190, 197, 197, 204, 204, 209, 209, 224, 224, 269, 269, 284, 284], "q = (0, 1/2, 1/2)": [91, 91, 96, 96, 102, 102, 105, 105, 127, 127, 132, 132, 139, 139, 141, 141, 170, 170, 173, 173, 184, 184, 190, 190, 202, 202, 203, 203, 210, 210, 219, 219, 274, 274, 280, 280]}, "dispersion_cm-1": {"(ζ, 0, 0)": {"ζ = 0": [0, 0, 0, 87, 87, 105, 110, 111, 117, 141, 146, 148, 154, 157, 160, 161, 168, 171, 173, 173, 178, 180, 184, 186, 190, 191, 193, 199, 202, 202, 209, 233, 266, 276, 277, 293], "ζ = 1/4*": [34, 38, 64, 84, 88, 109, 113, 113, 121, 135, 142, 143, 151, 151, 157, 160, 164, 165, 173, 177, 182, 184, 186, 188, 191, 192, 196, 199, 202, 204, 211, 233, 266, 275, 277, 293], "ζ = 1/2": [56, 67, 71, 71, 112, 118, 118, 120, 122, 127, 132, 134, 141, 148, 149, 150, 168, 172, 172, 180, 182, 183, 190, 191, 193, 194, 194, 197, 207, 209, 209, 232, 266, 275, 277, 293]}, "(0, ζ, 0)": {"ζ = 0": [0, 0, 0, 87, 87, 105, 110, 111, 122, 140, 146, 148, 154, 158, 159, 161, 168, 172, 173, 174, 180, 180, 181, 186, 188, 193, 196, 199, 202, 204, 209, 213, 266, 272, 283, 293], "ζ = 1/4*": [33, 43, 66, 91, 95, 96, 109, 112, 115, 138, 139, 139, 152, 156, 156, 159, 163, 164, 174, 176, 180, 182, 188, 190, 190, 197, 197, 201, 205, 209, 209, 215, 267, 271, 284, 291], "ζ = 1/2": [65, 65, 79, 79, 107, 107, 115, 115, 118, 118, 128, 128, 149, 149, 152, 152, 163, 163, 178, 178, 182, 182, 190, 190, 196, 196, 202, 202, 208, 208, 216, 216, 268, 268, 287, 287]}, "(0, 0, ζ)": {"ζ = 0": [0, 0, 0, 87, 87, 105, 110, 111, 117, 141, 146, 148, 154, 157, 161, 162, 168, 171, 173, 173, 178, 180, 181, 186, 190, 191, 193, 199, 202, 202, 209, 232, 266, 276, 277, 293], "ζ = 1/4*": [36, 39, 65, 83, 90, 107, 110, 115, 119, 134, 140, 142, 148, 154, 154, 159, 165, 169, 176, 177, 182, 183, 185, 188, 190, 192, 196, 199, 200, 207, 212, 228, 269, 275, 279, 290], "ζ = 1/2": [65, 65, 71, 71, 114, 114, 116, 116, 127, 127, 131, 131, 144, 144, 148, 148, 172, 172, 179, 179, 182, 182, 188, 188, 194, 194, 198, 198, 205, 205, 219, 219, 273, 273, 284, 284]}}, "density_of_states": {"bin_width_cm-1": 20, "percent_of_modes": [0, 0, 1, 3, 8, 10, 12, 11, 11, 18, 13, 1, 0, 6, 5]}, "mean_frequency_cm-1": 167, "mean_frequency_by_element_cm-1": {"Ge": 202, "Ir": 146, "Te": 154}, "debye_temperature_of_the_mean_frequency_K": 321, "widest_gap_cm-1": 25, "branch_groups": [{"branches": 32, "range_cm-1": [0, 241], "kinetic_energy_percent": {"Te": 37, "Ir": 36, "Ge": 27}}, {"branches": 4, "range_cm-1": [266, 293], "kinetic_energy_percent": {"Ge": 87, "Ir": 12}}], "zero_point_energy_meV_per_atom": 31.1, "vibrational_free_energy_meV_per_atom": {"50 K": 31, "100 K": 28, "200 K": 10, "298 K": -19, "600 K": -151, "1000 K": -385}, "vibrational_entropy_J_per_K_mol_atoms": {"50 K": 2.6, "100 K": 10.2, "200 K": 23.6, "298 K": 32.7, "600 K": 49.6, "1000 K": 62.2}, "isochoric_heat_capacity_J_per_K_mol_atoms": {"50 K": 6.4, "100 K": 15.7, "200 K": 21.9, "298 K": 23.5, "600 K": 24.6, "1000 K": 24.8}, "isochoric_specific_heat_at_298_K_J_per_g_K": 0.18, "mean_on_site_force_constant_N_per_m": {"Ge": 192, "Ir": 270, "Te": 191}, "rms_displacement_along_one_axis_at_298_K_Å": {"Ge": 0.065, "Ir": 0.055, "Te": 0.061}, "rms_displacement_along_one_axis_at_0_K_Å": {"Ge": 0.036, "Ir": 0.026, "Te": 0.031}, "rms_displacement_by_axis_at_298_K_Å": {"Ge": {"a": 0.066, "b": 0.064, "c": 0.064}, "Ir": {"a": 0.056, "b": 0.054, "c": 0.055}, "Te": {"a": 0.061, "b": 0.059, "c": 0.061}}}, "structure": {"cell": {"a": 6.438, "b": 6.381, "c": 6.502, "beta": 114.48}, "sites": [["Ge", "4e", 0.1467, 0.1492, 0.3328], ["Ir", "4e", 0.2194, 0.0087, 0.7076], ["Te", "4e", 0.3404, 0.6218, 0.6352]], "relaxed_in": "r²SCAN", "starting_structure": "a calculated one from the Alexandria database"}, "ground_state": {"method": "r²SCAN", "program": "dft", "energy_above_hull_meV_per_atom": 0, "magnetic_order": "none"}, "notes_on_the_results": {"notes": ["The optical frequencies at Γ are without the shift of the longitudinal modes, which takes none above the highest.", "The zone's boundary is listed only where a wave doubles the cell. The softest mode there has 50% of its kinetic energy on Ir, 28% on Te and 22% on Ge, and moves the atoms mostly along c.", "The remaining notes are on the crystal's structure and ground state.", "Learned potentials relaxed some other structures of this formula and put them higher, and DFT didn't calculate them, so one may still be lower.", "Without spin–orbit coupling, a narrow gap in r²SCAN of a compound of Sb, Te, Hg or Tl can be too wide as well as too narrow."]}, "run_times": {"this_property": ["r²SCAN single point, 82 runs: from 12 s (12 atoms, 256 k-points) to 4.1 min (24 atoms, 128 k-points) on 16 vCPUs, summing to 99 min.", "r²SCAN DFPT permittivity and Born charges with their ground state (12 atoms, 96 k-points, 490-point k-mesh for the density and further k-points of its own for the field's response): 2.9 min on 16 vCPUs (AMD EPYC).", "phonopy, phonon spectrum and thermal properties from given force constants (12 atoms): 3 s on 4 vCPUs (AMD EPYC).", "phonopy, phonon density of states from given force constants (12 atoms): 2 s on 4 vCPUs (AMD EPYC).", "phonopy, phonon dispersion from given force constants (12 atoms): 1 s on 4 vCPUs (AMD EPYC).", "Together these used 27 vCPU-hours."]}}